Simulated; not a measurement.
{"formula": "InN", "space_group": "P6_3mc", "property": "vacancy", "of": {"defect": "In vacancy", "charge": 0}, "method": {"name": "r²SCAN supercell, relaxed in a fixed cell", "program": "dft", "known_error": "In 25 pure metals the vacancy's energy was 0.3 eV from the measured one on average and up to 1.1 eV off, and five vacancies other than O's in compounds with a gap were 0.2 to 1.1 eV too low; no alloy or metallic compound was checked, and of magnetic compounds only two oxides, whose O vacancies were 0.3 and 0.9 eV too high."}, "notes": ["Only the neutral defect was calculated, though in a crystal with a gap a charged one may cost less."], "caution": "The crystal's structure or ground state is in some doubt; see the notes after the results.", "structure": {"cell": {"a": 3.548, "c": 5.722}, "sites": [["In", "2b", "1/3", "2/3", 0], ["N", "2b", "1/3", "2/3", 0.3794]], "relaxed_in": "r²SCAN", "starting_structure": "a measured one from the Crystallography Open Database"}, "values": {"formation_energy_with_its_atom_put_in_its_element_eV": null, "element_as": null, "change_of_net_moment_muB": null}, "ground_state": {"method": "r²SCAN", "program": "dft", "energy_above_hull_meV_per_atom": 0, "magnetic_order": "none"}, "notes_on_the_results": {"notes": ["Its energy isn't settled. The electrons or holes that it frees crowd the bands of so small a supercell, which can make its energy far too high. In a supercell of 56 atoms that repeats every 9.4 Å, the calculation gave 4.55 eV for the vacancy, against tetragonal In (space group I4/mmm). That is after 1.60 eV was taken off, by an estimate, for electrons or holes that crowd the bands. A lone vacancy's energy in this crystal may be very different, so nothing here counts as a value. A learned potential (PET-OMat) gave DFT its first guess. Two further starting structures for DFT had a new bond between two of the vacancy's anions. Those gave no clearly lower form.", "The remaining notes are on the crystal's structure and ground state.", "In r²SCAN, a gap as narrow as this crystal's is often half the real one, or less."]}, "run_times": {"this_property": ["The learned potential PET-OMat, relaxations of a supercell with a vacancy (55 atoms, 1 defect position): 26 s on 16 vCPUs (Intel Xeon).", "r²SCAN relaxation in a fixed cell, 5 runs (24 k-points): from 62 s (56 atoms, 6 steps) to 3.9 min (55 atoms, 30 steps) on 16 vCPUs (AMD EPYC), summing to 9.5 min.", "r²SCAN single point, 2 runs (4 atoms): 10 s (336 k-points) and 28 s (2,268 k-points) on 4 vCPUs (AMD EPYC).", "r²SCAN single point, 4 runs (55 atoms): from 33 s (24 k-points) to 3.5 min (162 k-points) on 16 vCPUs (AMD EPYC), summing to 10 min.", "Together these used 5.4 vCPU-hours.", "Its runs, timed or not, include those on the perfect crystal, but not any shared ones behind its element's energy."]}}